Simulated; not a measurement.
{"material": "amorphous Al₅₂Si₄₈ oxynitride with 24% N", "family": "silicate glasses and oxynitrides", "design": {"base": "Si", "second": "Al", "second_percent": 52, "third": null, "third_percent": 0, "fourth": null, "fourth_percent": 0, "nitrogen": 24}, "nominal_atomic_percent": {"Al": 20.36, "N": 14.6, "O": 46.24, "Si": 18.8}, "method": "One cell of this glass, which learned potentials quenched from the melt and DFT then relaxed. One cell's values scatter about the glass's. Springs kept the hot anions from pairing. So fast a quench leaves more disorder than a real glass has, and the composition may really crystallise or unmix. VASP then calculated the cells in r²SCAN+rVV10 at one k-point, without spin. A cell counts as relaxed if no force is over 0.15 eV/Å. A learned potential proposes how the ions follow a strain or a field, and directions in which it slides are pinned. That can leave one cell's modulus a fifth too high. The moduli are Voigt's averages, an upper bound. Neighbours are counted within 1.32 times the cation's usual distance to its three nearest anions, and their means are over the cations. The mean bond length averages each kind of bond's median. The formation energy is from the elements' crystals and molecules, whose runs had their own cutoff and k-meshes, with no correction. The electrons' responses are plain r²SCAN's. The spectrum is of independent electrons on a finer mesh, with the empty bands raised by HSE06's shift. Tauc's line is fitted where α is 30,000 to 200,000 per cm, and no gap is given where it ends well below the cells' lowest transitions. The index is at 633 nm, from ε∞ in a finite field, with that spectrum's dispersion.", "check_against_measurements": {"summary": "Against measurements on dense films and bulk glasses of oxides and oxynitrides, this method's mean error, and its root-mean-square error in a change, were: density 1% low and 5% (45 cases); Young's modulus 18% low and 21% (29 cases); index 1% high and 3% (34 cases); dielectric constant κ 3% low and 37% (76 cases); Tauc gap 13% low and 23% (31 cases, and 1 with no value). Over amorphous materials of all sorts, they were 1% high and 2% for 50 bond lengths, and 1% high and 13% for 53 coordination numbers. No formation energy or thermal conductivity was compared.", "properties": {"density": {"bar": "met", "least_change_taken_as_resolved": "12%"}, "Young's modulus": {"bar": "missed, with an error in a change of 21% (23% among films), against a bar of 11% and 64% for predicting no change", "least_change_taken_as_resolved": "26%"}, "refractive index": {"bar": "missed, with an error in a change of 4.1% among films, against a bar of 3.5% and 19% for predicting no change", "least_change_taken_as_resolved": "7%"}, "dielectric constant κ": {"bar": "missed, with an error in a change of 37% (45% among films), against a bar of 15% and 90% for predicting no change", "least_change_taken_as_resolved": "45%"}, "Tauc gap": {"bar": "missed, with an error in a change of 23%, against a bar of 9% and 39% for predicting no change", "least_change_taken_as_resolved": "26%"}, "mean bond length": {"bar": "missed, with an error in a change of 2.7% among films, against a bar of 2% and 22% for predicting no change", "least_change_taken_as_resolved": "4%"}, "mean coordination number": {"bar": "missed, with an error in a change of 13% (15% among films), against a bar of 10% and 69% for predicting no change", "least_change_taken_as_resolved": "17%"}}}, "atoms_in_the_cell": {"Al": 21, "N": 15, "O": 47, "Si": 19}, "density_g_per_cm3": 3.058, "youngs_modulus_gpa": 165.125, "mean_coordination": 4.375, "mean_bond_length_angstrom": 1.766, "formation_energy_ev_per_atom": -2.574, "static_dielectric_constant": 8.956, "refractive_index": 1.747, "tauc_gap_ev": 5.553, "bulk_modulus_gpa": 105.74, "shear_modulus_gpa": 66.597, "electronic_dielectric_constant": 2.998, "hse06_gap_between_levels_at_gamma_ev": 4.682, "failures": [], "structure_from_the_learned_potential": {"cubic_cell_side_angstrom": 10.407, "positions_angstrom": {"Al": [[9.656, 7.522, 9.356], [4.573, 4.408, 2.731], [2.938, 1.349, 9.323], [4.652, 9.899, 8.056], [5.876, 7.565, 3.255], [3.578, 4.019, 10.061], [6.385, 5.145, 9.794], [2.117, 8.867, 9.33], [3.303, 8.166, 4.018], [3.821, 6.645, 0.629], [4.616, 5.607, 5.368], [5.916, 2.732, 6.065], [6.132, 7.683, 9.188], [8.672, 1.417, 9.612], [1.915, 5.133, 4.868], [3.323, 9.334, 1.424], [8.256, 1.048, 5.312], [7.449, 5.413, 2.146], [0.855, 7.419, 6.632], [0.05, 9.18, 3.194], [0.613, 2.283, 5.514]], "N": [[9.575, 9.331, 1.545], [6.482, 1.372, 4.969], [6.907, 2.679, 7.606], [2.075, 9.363, 3.103], [9.33, 2.201, 6.267], [7.746, 7.259, 2.325], [4.582, 0.295, 1.17], [3.432, 5.392, 6.781], [2.775, 10.205, 8.095], [9.42, 8.066, 4.424], [6.638, 9.009, 4.268], [8.855, 5.11, 3.305], [6.893, 1.446, 10.205], [1.849, 0.874, 5.342], [9.079, 3.196, 9.07]], "O": [[6.895, 9.532, 1.317], [2.292, 6.71, 3.838], [0.233, 2.723, 3.789], [4.642, 7.654, 8.038], [3.91, 4.89, 1.206], [6.142, 4.818, 5.899], [0.595, 0.808, 2.061], [3.447, 5.685, 9.398], [9.812, 5.83, 9.456], [2.115, 6.597, 1.13], [8.359, 9.756, 6.156], [7.759, 4.808, 0.463], [1.732, 3.589, 5.98], [1.95, 8.655, 5.883], [2.051, 10.285, 0.274], [4.231, 2.805, 6.385], [2.73, 3.153, 8.533], [10.259, 1.036, 10.117], [1.102, 4.792, 3.134], [4.705, 7.228, 4.738], [4.336, 7.97, 2.335], [5.36, 3.727, 9.542], [10.303, 4.274, 1.057], [0.355, 10.331, 7.217], [6.795, 6.073, 8.302], [9.727, 8.031, 7.587], [8.562, 4.75, 6.869], [4.141, 10.024, 4.366], [5.147, 2.845, 2.268], [3.015, 1.622, 2.974], [7.49, 7.124, 6.044], [5.638, 6.582, 0.1], [8.026, 7.904, 10.026], [3.215, 2.411, 0.405], [5.895, 5.576, 2.944], [3.453, 8.293, 10.348], [1.984, 7.398, 8.12], [0.081, 7.105, 2.43], [0.715, 5.981, 5.795], [9.339, 0.446, 3.972], [4.702, 1.298, 8.741], [8.904, 2.646, 2.241], [8.484, 10.343, 8.61], [5.789, 9.431, 9.402], [3.677, 4.607, 4.235], [0.413, 8.771, 9.827], [5.445, 9.899, 6.578]], "Si": [[2.673, 0.375, 3.939], [6.042, 0.065, 0.338], [7.287, 5.689, 6.739], [3.415, 6.553, 8.024], [7.94, 8.453, 5.164], [1.465, 6.285, 2.498], [1.854, 10.141, 6.603], [6.036, 2.258, 8.994], [3.049, 3.692, 6.983], [5.7, 10.243, 5.027], [4.069, 1.786, 1.742], [9.345, 9.673, 7.493], [0.341, 10.232, 0.617], [9.858, 1.532, 2.888], [8.141, 8.527, 1.204], [8.572, 3.192, 7.435], [9.991, 3.989, 2.687], [9.147, 6.797, 3.32], [9.355, 4.459, 10.152]]}}, "structure_relaxed_by_dft": {"cubic_cell_side_angstrom": 10.385, "positions_angstrom": {"Al": [[9.639, 7.506, 9.332], [4.563, 4.398, 2.735], [2.916, 1.337, 9.319], [4.645, 9.868, 8.044], [5.857, 7.542, 3.253], [3.555, 4.015, 10.049], [6.366, 5.129, 9.777], [2.113, 8.846, 9.303], [3.288, 8.157, 4.03], [3.816, 6.642, 0.643], [4.607, 5.598, 5.357], [5.905, 2.736, 6.036], [6.133, 7.672, 9.181], [8.651, 1.419, 9.588], [1.909, 5.11, 4.84], [3.326, 9.314, 1.419], [8.244, 1.046, 5.289], [7.43, 5.396, 2.152], [0.842, 7.393, 6.606], [0.063, 9.119, 3.188], [0.611, 2.278, 5.502]], "N": [[9.569, 9.316, 1.538], [6.474, 1.377, 4.94], [6.884, 2.678, 7.585], [2.066, 9.344, 3.086], [9.312, 2.191, 6.254], [7.734, 7.242, 2.328], [4.579, 0.297, 1.181], [3.433, 5.38, 6.778], [2.767, 10.179, 8.071], [9.399, 8.041, 4.44], [6.617, 8.992, 4.249], [8.836, 5.091, 3.306], [6.882, 1.456, 10.189], [1.845, 0.869, 5.329], [9.056, 3.193, 9.048]], "O": [[6.896, 9.522, 1.319], [2.299, 6.694, 3.823], [0.236, 2.712, 3.776], [4.633, 7.654, 8.02], [3.881, 4.889, 1.222], [6.129, 4.798, 5.872], [0.609, 0.827, 2.027], [3.438, 5.682, 9.39], [9.807, 5.819, 9.444], [2.096, 6.608, 1.11], [8.331, 9.742, 6.142], [7.743, 4.802, 0.468], [1.733, 3.578, 5.962], [1.955, 8.622, 5.857], [2.062, 10.278, 0.249], [4.226, 2.792, 6.384], [2.708, 3.143, 8.522], [10.25, 1.042, 10.061], [1.101, 4.781, 3.122], [4.687, 7.22, 4.738], [4.323, 7.936, 2.317], [5.332, 3.722, 9.53], [10.287, 4.241, 1.055], [0.352, 10.29, 7.185], [6.77, 6.053, 8.284], [9.699, 8.006, 7.564], [8.55, 4.744, 6.846], [4.121, 9.992, 4.351], [5.154, 2.847, 2.255], [3.014, 1.633, 2.975], [7.457, 7.112, 6.03], [5.625, 6.571, 0.108], [8.009, 7.885, 10.001], [3.201, 2.411, 0.414], [5.877, 5.572, 2.956], [3.446, 8.281, 10.321], [1.969, 7.383, 8.098], [0.085, 7.104, 2.451], [0.712, 5.955, 5.768], [9.348, 0.426, 3.968], [4.683, 1.285, 8.74], [8.874, 2.623, 2.242], [8.46, 10.313, 8.604], [5.777, 9.412, 9.394], [3.667, 4.589, 4.236], [0.414, 8.759, 9.801], [5.427, 9.895, 6.558]], "Si": [[2.659, 0.379, 3.923], [6.037, 0.078, 0.344], [7.268, 5.675, 6.724], [3.408, 6.544, 8.013], [7.913, 8.44, 5.152], [1.468, 6.272, 2.485], [1.857, 10.113, 6.584], [6.014, 2.255, 8.974], [3.043, 3.684, 6.974], [5.687, 10.232, 5.005], [4.066, 1.79, 1.739], [9.316, 9.65, 7.477], [0.349, 10.226, 0.606], [9.844, 1.513, 2.872], [8.13, 8.508, 1.207], [8.553, 3.185, 7.415], [9.967, 3.969, 2.686], [9.125, 6.772, 3.334], [9.338, 4.444, 10.131]]}}, "run_times": ["melt and quench on the learned potential PET-MAD-S 1.6 (with VASP's single points, to correct its pressure), 6 runs (100 to 102 atoms): 5,727 to 10,890 s each on 4 vCPUs (AMD EPYC).", "r²SCAN+rVV10 relaxation in VASP, 6 runs (100 to 102 atoms): 216 to 560 s each on 16 vCPUs (AMD EPYC, Intel Xeon).", "r²SCAN response to a field in VASP, 4 runs (100 to 102 atoms): 607 to 1,729 s each on 16 vCPUs (AMD EPYC, Intel Xeon).", "r²SCAN+rVV10 force constants in VASP, 4 runs (100 to 102 atoms): 378 to 461 s each on 16 vCPUs (AMD EPYC, Intel Xeon).", "r²SCAN+rVV10 elastic constants in VASP, 6 runs (100 to 102 atoms): 604 to 854 s each on 16 vCPUs (AMD EPYC, Intel Xeon).", "HSE06 levels in VASP, 4 runs (100 to 102 atoms): 104 to 137 s each on 16 vCPUs (AMD EPYC, Intel Xeon).", "r²SCAN optical spectrum in VASP, 4 runs (100 to 102 atoms): 315 to 532 s each on 16 vCPUs (AMD EPYC, Intel Xeon)."]}